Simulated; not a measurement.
{"stack_from_the_bottom_up": "RhAl(110) | 4 atomic planes of Ru(0001) | RhAl(110)", "subject": "The electrical resistance and the adhesion of a thin crystalline layer between two conductors, as at the floor of a via in a chip's wiring.", "series": ["Conductors on both sides of 4 atomic planes of Ru(0001) (what changes is the conductor, and with it the match of the lattices)", "Liners between two crystals of RhAl(110) (what changes is the liner, which is one sheet, a film of about 1 nm, or a few such films)"], "method": {"structure": "Plane-wave PAW r²SCAN in our DFT code, at 0 K, with a smooth cutoff centred on 450 eV and no spin–orbit coupling. The slab has 140 atoms and 63 Å², with vacuum beyond it and a dipole correction. Its crystals share one plane lattice, at which each bulk was relaxed along the normal. Each lead's outer planes keep that bulk's spacing, and the upper ones move as one block. The rest was relaxed with 14 k-points in the plane and 0.2 eV of Gaussian smearing, without spin.", "search": "The learned potentials PET-MAD-XS and PET-MAD proposed forms, in 360 relaxations and short anneals. Those varied each crystal's translation and twin, and the number of each lead's atoms at its face (by whole formula units), which come from or go to its bulk. 2 of 2 independent searches ended within 0.01 J/m² of PET-MAD's lowest. r²SCAN relaxed 2 forms, and the lowest that kept both leads' crystals whole is given. The faces, their terminations and orientation, and the repeat were chosen, and not searched. The interfaces were kept sharp, so mixing and reaction weren't tried.", "resistance": "Landauer transmission at zero bias between two semi-infinite perfect crystals, from plane-wave PAW DFT in our DFT code, in r²SCAN, PBEsol and LAK (the meta-GGA of Lebeda, Aschebrock and Kümmel), all on one structure. The junction's potential comes from a slab of 240 atoms, with about 15 Å or more of each crystal, k-points that span 38 Å or more, a Gaussian smearing of 0.1 eV and no search for lower electronic states. Each crystal's potential comes from a bulk run of its own. The plane waves fade out smoothly around 450 eV in r²SCAN, 360 eV in PBEsol and 570 eV in LAK. The conductance per area, G, is averaged over the electrons' energies at 300 K, with the atoms at rest, and is summed over 74 inequivalent k-points in r²SCAN, on a fixed mesh of 18×8. With G₁ and G₂ the perfect crystals' ballistic conductances, the specific resistance is 1/G − (1/G₁ + 1/G₂)/2, a formula that takes the arriving electrons' directions to be randomised. 1 fΩ m² is 10⁻¹⁵ Ω m².", "adhesion": "The work of adhesion parts two materials. A bare lead is left with a perfect, pure face, for which any atoms come from or go to its bulk, and a film stays on its other side. The stack has the same layers from both ends, so only its upper side was parted. Each half keeps the stack's plane lattice, and was shaken and relaxed by r²SCAN, with no search for reconstructions. The energies are single points with 28 k-points and 0.15 eV of smearing, extrapolated to none, each with a search for lower electronic states, which tries other magnetic orders in r²SCAN only. PBEsol and RPBE use r²SCAN's structures, scaled evenly to their own mean volume of the two leads."}, "checks_and_errors": {"resistance": "This method missed its lab check. On sharp joins of 27 pairs of elemental metals, the main method differed from the resistances measured in cold, mostly sputtered multilayers by a factor of 1.8 on average, with 16 too high, and several off by over threefold. A magnet counted by a quarter of the sum of its two spins' resistances. Without the 4 pairs that mix most in those samples the mean factor was 1.6. Where two pairs' measurements differ by over 75%, it ordered them rightly 83% of the time. Through a layer of h-BN it was many orders of magnitude under the one measurement, whose transferred sheet may not have been in clean contact. We found no usable measurement for a conducting liner, a residue or a compound's join. As a second code, SIESTA with TBtrans repeated 88 of our smaller junctions in PBEsol, on the same structures and by the same formula. Of those, 53 had a liner or residue, and 81 were drawn at random. It gave no result on 2 more. It hadn't finished 2 more. Our DFT code's whole resistance differed from SIESTA's by a median 1.9%, and by at most 17%.", "adhesion": "Works of adhesion missed our lab check, on 12 similar pairs, nearly all with Cu. Clean cells at 0 K differed from the measurements, most of which were made hot, by 99% of their size on average (10 too high).", "our_tests_of_these_stacks": "In 12 stacks, longer leads with refined k-points moved the resistance by under 4%, but by 9% through graphene. In eight, denser k-points moved the work by under 1%. Relaxing 4 Å more of each lead moved the work by up to 3%, and the resistance by up to 4% in six joins and by 5, 9 and 21% through three crystalline films. In 11 such stacks drawn at random, a search of twice the effort from another seed found a form over 0.01 J/m² lower once, by 0.08 J/m². The match matters more: Mo(001) | TiN(001) | Mo(001) had about three times the resistance and twice the adhesion with Mo[100] along TiN[110], atom for atom, as with their cube axes aligned, at 8:9 cells. ", "limits": "The film has no vacancies or grain boundaries, and its atoms are at rest, so it lacks a real film's own resistivity, and its resistance needn't rise with its thickness. A real liner is often amorphous, off its formula or oxidised. A small repeat has no widely spaced misfit dislocations, and fixes the crystals' orientation and strain."}, "layers_in_r²SCAN": {"lower RhAl": {"crystal": "CsCl type", "surface_cells": 5, "principal_strains_in_the_plane_percent": [1.7, -1.4], "strain_along_the_normal_percent": -0.1}, "Ru": {"crystal": "hcp", "surface_cells": 10, "principal_strains_in_the_plane_percent": [2.8, -3.3], "height_from_its_lowest_atom_to_its_highest_A": 6.61, "mean_and_largest_distance_of_an_atom_from_its_crystal's_site_A": [0.07, 0.13], "least_angle_between_its_closest_rows_and_those_of_the_crystal_below_deg": 0}, "upper RhAl": {"crystal": "CsCl type", "surface_cells": 5, "principal_strains_in_the_plane_percent": [1.7, -1.4], "strain_along_the_normal_percent": -0.1, "least_angle_between_its_closest_rows_and_those_of_the_crystal_below_deg": 0}, "atoms_added_to_the_lower_and_the_upper_lead's_perfect_face": [0, 0]}, "resistance": {"by_method": {"r²SCAN": {"specific_resistance_fOhm_m2": 3.98, "conductance_per_fOhm_m2": 0.155, "perfect_crystal's_ballistic_conductance_per_fOhm_m2": 0.404, "percent_of_channels_reflected": 61.6, "change_in_the_resistance_on_every_other_k_point_percent": -4.9}, "PBEsol": {"specific_resistance_fOhm_m2": 3.82, "conductance_per_fOhm_m2": 0.1612, "perfect_crystal's_ballistic_conductance_per_fOhm_m2": 0.419, "percent_of_channels_reflected": 61.6, "program's_estimate_of_the_k_sum's_error_in_the_conductance_percent": 0.8}, "LAK": {"specific_resistance_fOhm_m2": 4.2, "conductance_per_fOhm_m2": 0.1474, "perfect_crystal's_ballistic_conductance_per_fOhm_m2": 0.388, "percent_of_channels_reflected": 62.0, "change_in_the_resistance_on_every_other_k_point_percent": -1.2}}, "range_across_methods_as_percent_of_their_mean": 9.7, "what_it_adds_to_a_via_of_10_by_10_nm_in_r²SCAN_ohm": 39.8}, "adhesion": {"Ru | upper RhAl": {"work_of_adhesion_J_m2": {"r²SCAN": 3.94, "PBEsol": 4.2, "RPBE": 3.27}, "work_functions_of_the_parted_faces_in_r²SCAN_eV": {"lower half": 5.02, "upper half": 4.91}}}, "with_copper_for_comparison": {"Cu(111) | 4 atomic planes of Ru(0001) | Cu(111)": {"specific_resistance_fOhm_m2": {"r²SCAN": 1.09, "PBEsol": 1.11, "LAK": 1.06}, "work_of_adhesion_J_m2": {"r²SCAN": 3.29, "PBEsol": 3.53, "RPBE": 2.54}}}, "bonds_and_charges_in_r²SCAN": {"lower RhAl | Ru": {"spacing_of_the_two_first_layers_A": 2.28, "their_ranges_of_heights_A": [0.17, 0.22], "pairs_of_the_two_materials": {"Al-Ru": {"shortest_A": 2.59, "within_3.19_A": {"per_nm2": 23.8, "mean_A": 2.75}}, "Rh-Ru": {"shortest_A": 2.69, "within_3.44_A": {"per_nm2": 25.4, "mean_A": 2.86}}}, "atoms_at_the_interface": {"lower RhAl": {"Al": {"atoms": 5, "mean_bader_charge_e": 2.04}, "Rh": {"atoms": 5, "mean_bader_charge_e": -1.76}}, "Ru": {"Ru": {"atoms": 10, "mean_bader_charge_e": -0.24}}}}, "Ru | upper RhAl": {"spacing_of_the_two_first_layers_A": 2.28, "their_ranges_of_heights_A": [0.22, 0.17], "pairs_of_the_two_materials": {"Ru-Al": {"shortest_A": 2.57, "within_3.19_A": {"per_nm2": 23.8, "mean_A": 2.75}}, "Ru-Rh": {"shortest_A": 2.68, "within_3.44_A": {"per_nm2": 27.0, "mean_A": 2.9}}}, "atoms_at_the_interface": {"Ru": {"Ru": {"atoms": 10, "mean_bader_charge_e": -0.24}}, "upper RhAl": {"Rh": {"atoms": 5, "mean_bader_charge_e": -1.76}, "Al": {"atoms": 5, "mean_bader_charge_e": 2.04}}}}, "the leads' deeper relaxed planes": {"lower RhAl": {"Al": {"atoms": 10, "mean_bader_charge_e": 2.15}, "Rh": {"atoms": 10, "mean_bader_charge_e": -2.07}}, "upper RhAl": {"Rh": {"atoms": 10, "mean_bader_charge_e": -2.07}, "Al": {"atoms": 10, "mean_bader_charge_e": 2.15}}}, "net_bader_charge_e_per_nm2": {"lower RhAl": 3.4, "Ru": -6.8, "upper RhAl": 3.4}}, "structure": {"about": "The relaxed slab. Its first 20 atoms and its next 20 are perfect crystal, which the lower and the upper lead continue.", "cell_A": [[5.2421, 0.0, 0.0], [1.5972, 12.0098, 0.0], [0.0, 0.0, 41.0]], "atoms_A": [["Al", 2.531, 7.206, 8.603], ["Al", 5.996, 9.608, 8.603], ["Al", 2.621, 0.0, 8.603], ["Al", 0.844, 2.402, 8.603], ["Al", 4.308, 4.804, 8.603], ["Rh", 5.152, 7.206, 8.603], ["Rh", 3.375, 9.608, 8.603], ["Rh", 0.0, 0.0, 8.603], ["Rh", 3.465, 2.402, 8.603], ["Rh", 1.687, 4.804, 8.603], ["Al", 0.799, 6.005, 6.5], ["Al", 4.263, 8.407, 6.5], ["Al", 2.486, 10.809, 6.5], ["Al", 4.353, 1.201, 6.5], ["Al", 2.576, 3.603, 6.5], ["Rh", 3.42, 6.005, 6.5], ["Rh", 1.642, 8.407, 6.5], ["Rh", 5.107, 10.809, 6.5], ["Rh", 1.732, 1.201, 6.5], ["Rh", 5.197, 3.603, 6.5], ["Rh", 2.178, 0.916, 32.084], ["Rh", 5.553, 10.524, 32.084], ["Rh", 2.088, 8.122, 32.084], ["Rh", 3.866, 5.72, 32.084], ["Rh", 5.643, 3.318, 32.084], ["Al", 4.8, 0.916, 32.084], ["Al", 2.932, 10.524, 32.084], ["Al", 4.709, 8.122, 32.084], ["Al", 1.245, 5.72, 32.084], ["Al", 3.022, 3.318, 32.084], ["Rh", 2.043, 11.725, 34.188], ["Rh", 3.821, 9.323, 34.188], ["Rh", 5.598, 6.921, 34.188], ["Rh", 2.133, 4.519, 34.188], ["Rh", 3.911, 2.117, 34.188], ["Al", 4.664, 11.725, 34.188], ["Al", 6.442, 9.323, 34.188], ["Al", 2.977, 6.921, 34.188], ["Al", 4.754, 4.519, 34.188], ["Al", 1.29, 2.117, 34.188], ["Al", 2.491, 10.837, 14.975], ["Al", 4.367, 1.204, 14.915], ["Al", 2.533, 3.605, 14.93], ["Al", 0.796, 5.975, 15.0], ["Al", 4.28, 8.402, 14.996], ["Rh", 5.113, 10.853, 14.854], ["Rh", 1.752, 1.24, 14.832], ["Rh", 5.155, 3.571, 14.841], ["Rh", 3.416, 5.956, 14.861], ["Rh", 1.655, 8.4, 14.879], ["Al", 6.001, 9.604, 12.844], ["Al", 2.621, -0.003, 12.799], ["Al", 0.837, 2.405, 12.782], ["Al", 4.306, 4.807, 12.8], ["Al", 2.538, 7.206, 12.841], ["Rh", 3.38, 9.609, 12.803], ["Rh", 0.007, 0.005, 12.771], ["Rh", 3.46, 2.404, 12.747], ["Rh", 1.677, 4.8, 12.779], ["Rh", 5.157, 7.201, 12.807], ["Al", 4.266, 8.406, 10.714], ["Al", 2.492, 10.802, 10.702], ["Al", 4.355, 1.198, 10.688], ["Al", 2.571, 3.607, 10.689], ["Al", 0.795, 6.011, 10.702], ["Rh", 1.644, 8.406, 10.709], ["Rh", 5.113, 10.804, 10.7], ["Rh", 1.733, 1.198, 10.685], ["Rh", 5.194, 3.607, 10.685], ["Rh", 3.416, 6.009, 10.702], ["Ru", 0.842, 2.421, 17.164], ["Ru", 3.457, 2.418, 17.036], ["Ru", 2.189, 4.9, 17.157], ["Ru", 4.784, 4.865, 17.19], ["Ru", 3.515, 7.228, 17.237], ["Ru", 6.157, 7.299, 17.255], ["Ru", 4.934, 9.651, 17.249], ["Ru", 2.303, 9.578, 17.252], ["Ru", 6.311, 11.948, 17.146], ["Ru", 3.711, 11.997, 17.183], ["Ru", 2.141, 3.261, 19.213], ["Ru", 4.765, 3.281, 19.238], ["Ru", 3.49, 5.676, 19.311], ["Ru", 0.861, 5.658, 19.285], ["Ru", 4.84, 8.051, 19.339], ["Ru", 2.228, 8.057, 19.359], ["Ru", 6.24, 10.46, 19.308], ["Ru", 3.616, 10.467, 19.314], ["Ru", 0.783, 0.882, 19.247], ["Ru", 3.402, 0.864, 19.226], ["Ru", 0.828, 2.47, 21.354], ["Ru", 3.44, 2.46, 21.332], ["Ru", 2.175, 4.842, 21.395], ["Ru", 4.801, 4.86, 21.42], ["Ru", 3.522, 7.261, 21.481], ["Ru", 6.14, 7.238, 21.456], ["Ru", 4.887, 9.642, 21.427], ["Ru", 2.267, 9.657, 21.448], ["Ru", 4.677, 0.064, 21.361], ["Ru", 2.059, 0.059, 21.362], ["Ru", 2.156, 3.284, 23.463], ["Ru", 4.751, 3.215, 23.448], ["Ru", 3.475, 5.634, 23.559], ["Ru", 0.876, 5.652, 23.504], ["Ru", 4.812, 8.124, 23.523], ["Ru", 2.202, 8.12, 23.65], ["Ru", 6.199, 10.586, 23.509], ["Ru", 3.559, 10.522, 23.494], ["Ru", 0.744, 0.859, 23.426], ["Ru", 3.375, 0.93, 23.428], ["Rh", 2.147, 4.569, 25.833], ["Rh", 3.895, 2.136, 25.809], ["Rh", 2.038, 11.69, 25.825], ["Rh", 3.798, 9.275, 25.857], ["Rh", 5.638, 6.94, 25.845], ["Al", 4.768, 4.545, 25.696], ["Al", 1.269, 2.133, 25.687], ["Al", 4.66, 11.697, 25.705], ["Al", 6.424, 9.317, 25.76], ["Al", 3.017, 6.915, 25.772], ["Rh", 5.64, 3.323, 27.884], ["Rh", 2.172, 0.916, 27.881], ["Rh", 5.547, 10.519, 27.909], ["Rh", 2.09, 8.118, 27.94], ["Rh", 3.879, 5.723, 27.916], ["Al", 3.016, 3.317, 27.854], ["Al", 4.792, 0.92, 27.838], ["Al", 2.931, 10.528, 27.879], ["Al", 4.716, 8.12, 27.905], ["Al", 1.25, 5.717, 27.894], ["Rh", 3.911, 2.117, 29.979], ["Rh", 2.038, 11.73, 29.984], ["Rh", 3.819, 9.327, 30.0], ["Rh", 5.601, 6.918, 30.004], ["Rh", 2.138, 4.514, 29.989], ["Al", 1.288, 2.116, 29.974], ["Al", 4.659, 11.731, 29.982], ["Al", 6.439, 9.327, 29.997], ["Al", 2.982, 6.918, 30.0], ["Al", 4.76, 4.512, 29.989]]}, "run_times": ["r²SCAN relaxation of a bulk crystal, in our DFT code (2 atoms): 11 s on 16 vCPUs (Intel Xeon).", "r²SCAN relaxation of a bulk crystal, in our DFT code (2 atoms): 7 s on 8 vCPUs (AMD EPYC).", "r²SCAN relaxation of the bulk crystals on their common plane lattice, in our DFT code (2 atoms): 106 s on 16 vCPUs (Intel Xeon 6975P-C).", "search for the stack's forms with the learned potentials PET-MAD-XS and PET-MAD, 2 runs (140 atoms): 562 to 607 s each on 16 vCPUs (AMD EPYC).", "r²SCAN relaxation of the stack, in our DFT code, 2 runs (140 atoms): 725 to 856 s each on 32 vCPUs (AMD EPYC 9755, Intel Xeon).", "r²SCAN single point, in our DFT code (140 atoms): 62 s on one H100.", "r²SCAN relaxation of one of the parted halves, in our DFT code, 2 runs (50 to 90 atoms): 75 to 212 s each on 16 vCPUs (AMD EPYC, Intel Xeon).", "r²SCAN single point, in our DFT code, 2 runs (50 to 90 atoms): 323 to 2,175 s each on 16 vCPUs (AMD EPYC, Intel Xeon).", "PBEsol relaxation of a bulk crystal, in our DFT code (2 atoms): 8 s on 16 vCPUs (AMD EPYC).", "PBEsol single point, in our DFT code, 2 runs (50 to 90 atoms): 233 to 529 s each on 16 vCPUs (AMD EPYC, Intel Xeon).", "RPBE relaxation of a bulk crystal, in our DFT code (2 atoms): 9 s on 16 vCPUs (AMD EPYC).", "RPBE single point, in our DFT code, 2 runs (50 to 90 atoms): 235 to 856 s each on 16 vCPUs (Intel Xeon).", "PBEsol single point, in our DFT code (140 atoms): 566 s on 32 vCPUs (AMD EPYC).", "RPBE single point, in our DFT code (140 atoms): 1,242 s on 32 vCPUs (Intel Xeon).", "r²SCAN transmission in our DFT code (240 atoms): 1,280 s on 32 vCPUs (Intel Xeon).", "PBEsol transmission in our DFT code (240 atoms): 1,105 s on 32 vCPUs (Intel Xeon).", "PBEsol transmission in our DFT code (240 atoms): 484 s on one H100.", "LAK transmission in our DFT code (240 atoms): 2,332 s on 32 vCPUs (AMD EPYC 9755)."]}